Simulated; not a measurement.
{"series": "on bare Pt(111): MCl₄ dissociates at its bond to Cl", "what_changes": "the central atom M", "about": "These values are gathered from the members' own records, and the series may have further members that aren't given here. A pair of members is compared in the methods that have both. The methods disagree on it if two put it in opposite orders, each by more than any stated margin, and it's otherwise too close to tell if one is within that margin. Signs are counted likewise. A percentage is null where the mean size is within the margin. Agreement between methods doesn't show that they're right.", "quantities": [{"quantity": "the barrier from the lowest earlier minimum on the surface to the saddle, in eV", "methods_and_checks": ["Plane-wave PAW DFT on slabs in the DFT code, with no zero-point terms. A learned potential proposed the structures, r²SCAN+rVV10 converged them, and any other method is a single point on those. This sort of step missed our check against measurements. Against 10 barriers from the gas to the dissociation of H₂, CH₄ and NH₃ on elemental metals, derived from experiments, r²SCAN+rVV10 was off by 0.34 eV on average (55% of their mean size), and too low in 9. Of 24 differences over 0.3 eV between those cases, r²SCAN+rVV10 had the right sign in 24, and was off by 0.26 eV (35%) on average. Most of the references are for a rigid face, where ours relaxes. That of H₂ on Ru is on the way in from the gas, where ours is a later saddle. No precursor was checked. RPBE has no dispersion term, so can put a state that dispersion binds, as it does a large adsorbed molecule, far too high. The methods' agreement is therefore also counted without it."], "members": [{"member": "Hf", "note": "Its own record lists a doubt.", "r²SCAN+rVV10": 0.32, "rev-vdW-DF2": 0.33, "RPBE": 0.41}, {"member": "Si", "note": "Its own record lists a doubt.", "r²SCAN+rVV10": 0.02, "rev-vdW-DF2": 0.02, "RPBE": -0.01}, {"member": "Ti", "note": "Its own record lists a doubt.", "r²SCAN+rVV10": 0.32, "rev-vdW-DF2": 0.28, "RPBE": 0.23}], "agreement": {"margin": 0.03, "all methods but RPBE": {"on_each_member's_sign": {"agree": 2, "disagree": 0, "too_close_to_tell": 1}, "on_each_pair's_order": {"agree": 2, "disagree": 0, "too_close_to_tell": 1}}, "all methods": {"on_each_member's_sign": {"agree": 2, "disagree": 0, "too_close_to_tell": 1}, "on_each_pair's_order": {"agree": 2, "disagree": 0, "too_close_to_tell": 1}}, "rev-vdW-DF2 against r²SCAN+rVV10": {"on_each_member's_sign": {"agree": 2, "disagree": 0, "too_close_to_tell": 1}, "on_each_pair's_order": {"agree": 2, "disagree": 0, "too_close_to_tell": 1}, "mean_difference": -0.01, "mean_absolute_difference_as_percent_of_the_mean_size": 7.6, "mean_absolute_difference_in_changes_between_members_as_percent_of_their_mean_size": 16.7}, "RPBE against r²SCAN+rVV10": {"on_each_member's_sign": {"agree": 2, "disagree": 0, "too_close_to_tell": 1}, "on_each_pair's_order": {"agree": 2, "disagree": 0, "too_close_to_tell": 1}, "mean_difference": -0.01, "mean_absolute_difference_as_percent_of_the_mean_size": 31.8, "mean_absolute_difference_in_changes_between_members_as_percent_of_their_mean_size": 60.0}}}, {"quantity": "the largest rise on the whole way from the reactants to the products, any desorption included, in eV", "methods_and_checks": ["Plane-wave PAW DFT on slabs in the DFT code, with no zero-point terms. A learned potential proposed the structures, r²SCAN+rVV10 converged them, and any other method is a single point on those. This sort of step missed our check against measurements. Against 10 barriers from the gas to the dissociation of H₂, CH₄ and NH₃ on elemental metals, derived from experiments, r²SCAN+rVV10 was off by 0.34 eV on average (55% of their mean size), and too low in 9. Of 24 differences over 0.3 eV between those cases, r²SCAN+rVV10 had the right sign in 24, and was off by 0.26 eV (35%) on average. Most of the references are for a rigid face, where ours relaxes. That of H₂ on Ru is on the way in from the gas, where ours is a later saddle. No precursor was checked. RPBE has no dispersion term, so can put a state that dispersion binds, as it does a large adsorbed molecule, far too high. The methods' agreement is therefore also counted without it."], "members": [{"member": "Hf", "note": "Its own record lists a doubt.", "r²SCAN+rVV10": 0.32, "rev-vdW-DF2": 0.33, "RPBE": 0.51}, {"member": "Si", "note": "Its own record lists a doubt.", "r²SCAN+rVV10": 0.02, "rev-vdW-DF2": 0.02, "RPBE": 1.21}, {"member": "Ti", "note": "Its own record lists a doubt.", "r²SCAN+rVV10": 0.32, "rev-vdW-DF2": 0.28, "RPBE": 0.59}], "agreement": {"margin": 0.03, "all methods but RPBE": {"on_each_member's_sign": {"agree": 2, "disagree": 0, "too_close_to_tell": 1}, "on_each_pair's_order": {"agree": 2, "disagree": 0, "too_close_to_tell": 1}}, "all methods": {"on_each_member's_sign": {"agree": 2, "disagree": 0, "too_close_to_tell": 1}, "on_each_pair's_order": {"agree": 0, "disagree": 3}}, "rev-vdW-DF2 against r²SCAN+rVV10": {"on_each_member's_sign": {"agree": 2, "disagree": 0, "too_close_to_tell": 1}, "on_each_pair's_order": {"agree": 2, "disagree": 0, "too_close_to_tell": 1}, "mean_difference": -0.01, "mean_absolute_difference_as_percent_of_the_mean_size": 7.6, "mean_absolute_difference_in_changes_between_members_as_percent_of_their_mean_size": 16.7}, "RPBE against r²SCAN+rVV10": {"on_each_member's_sign": {"agree": 2, "disagree": 0, "too_close_to_tell": 1}, "on_each_pair's_order": {"agree": 0, "disagree": 2, "too_close_to_tell": 1}, "mean_difference": 0.55, "mean_absolute_difference_as_percent_of_the_mean_size": 250.0, "mean_absolute_difference_in_changes_between_members_as_percent_of_their_mean_size": 333.3}}}, {"quantity": "the saddle's energy from the gas, in eV", "methods_and_checks": ["Plane-wave PAW DFT on slabs in the DFT code, with no zero-point terms. A learned potential proposed the structures, r²SCAN+rVV10 converged them, and any other method is a single point on those. This sort of step missed our check against measurements. Against 10 barriers from the gas to the dissociation of H₂, CH₄ and NH₃ on elemental metals, derived from experiments, r²SCAN+rVV10 was off by 0.34 eV on average (55% of their mean size), and too low in 9. Of 24 differences over 0.3 eV between those cases, r²SCAN+rVV10 had the right sign in 24, and was off by 0.26 eV (35%) on average. Most of the references are for a rigid face, where ours relaxes. That of H₂ on Ru is on the way in from the gas, where ours is a later saddle. No precursor was checked. RPBE has no dispersion term, so can put a state that dispersion binds, as it does a large adsorbed molecule, far too high. The methods' agreement is therefore also counted without it."], "members": [{"member": "Hf", "note": "Its own record lists a doubt.", "r²SCAN+rVV10": -1.68, "rev-vdW-DF2": -1.2, "RPBE": 0.51}, {"member": "Si", "note": "Its own record lists a doubt.", "r²SCAN+rVV10": -0.64, "rev-vdW-DF2": -0.39, "RPBE": 1.2}, {"member": "Ti", "note": "Its own record lists a doubt.", "r²SCAN+rVV10": -1.58, "rev-vdW-DF2": -1.1, "RPBE": 0.59}], "agreement": {"margin": 0.03, "all methods but RPBE": {"on_each_member's_sign": {"agree": 3, "disagree": 0}, "on_each_pair's_order": {"agree": 3, "disagree": 0}}, "all methods": {"on_each_member's_sign": {"agree": 0, "disagree": 3}, "on_each_pair's_order": {"agree": 3, "disagree": 0}}, "rev-vdW-DF2 against r²SCAN+rVV10": {"on_each_member's_sign": {"agree": 3, "disagree": 0}, "on_each_pair's_order": {"agree": 3, "disagree": 0}, "mean_difference": 0.403, "mean_absolute_difference_as_percent_of_the_mean_size": 31.0, "mean_absolute_difference_in_changes_between_members_as_percent_of_their_mean_size": 22.1}, "RPBE against r²SCAN+rVV10": {"on_each_member's_sign": {"agree": 0, "disagree": 3}, "on_each_pair's_order": {"agree": 3, "disagree": 0}, "mean_difference": 2.07, "mean_absolute_difference_as_percent_of_the_mean_size": 159.0, "mean_absolute_difference_in_changes_between_members_as_percent_of_their_mean_size": 33.7}}}, {"quantity": "the adsorption energy, in eV", "methods_and_checks": ["Plane-wave PAW DFT on slabs in the DFT code, with no zero-point terms. A learned potential proposed the structures, r²SCAN+rVV10 converged them, and any other method is a single point on those. This sort of step missed our check against measurements. Against 10 barriers from the gas to the dissociation of H₂, CH₄ and NH₃ on elemental metals, derived from experiments, r²SCAN+rVV10 was off by 0.34 eV on average (55% of their mean size), and too low in 9. Of 24 differences over 0.3 eV between those cases, r²SCAN+rVV10 had the right sign in 24, and was off by 0.26 eV (35%) on average. Most of the references are for a rigid face, where ours relaxes. That of H₂ on Ru is on the way in from the gas, where ours is a later saddle. No precursor was checked. RPBE has no dispersion term, so can put a state that dispersion binds, as it does a large adsorbed molecule, far too high. The methods' agreement is therefore also counted without it."], "members": [{"member": "Hf", "note": "Its own record lists a doubt.", "r²SCAN+rVV10": -2.0, "rev-vdW-DF2": -1.53, "RPBE": 0.1}, {"member": "Si", "note": "Its own record lists a doubt.", "r²SCAN+rVV10": -0.67, "rev-vdW-DF2": -0.41, "RPBE": 1.21}, {"member": "Ti", "note": "Its own record lists a doubt.", "r²SCAN+rVV10": -1.9, "rev-vdW-DF2": -1.38, "RPBE": 0.37}], "agreement": {"margin": 0.03, "all methods but RPBE": {"on_each_member's_sign": {"agree": 3, "disagree": 0}, "on_each_pair's_order": {"agree": 3, "disagree": 0}}, "all methods": {"on_each_member's_sign": {"agree": 0, "disagree": 3}, "on_each_pair's_order": {"agree": 3, "disagree": 0}}, "rev-vdW-DF2 against r²SCAN+rVV10": {"on_each_member's_sign": {"agree": 3, "disagree": 0}, "on_each_pair's_order": {"agree": 3, "disagree": 0}, "mean_difference": 0.417, "mean_absolute_difference_as_percent_of_the_mean_size": 27.4, "mean_absolute_difference_in_changes_between_members_as_percent_of_their_mean_size": 19.5}, "RPBE against r²SCAN+rVV10": {"on_each_member's_sign": {"agree": 0, "disagree": 3}, "on_each_pair's_order": {"agree": 3, "disagree": 0}, "mean_difference": 2.08, "mean_absolute_difference_as_percent_of_the_mean_size": 136.8, "mean_absolute_difference_in_changes_between_members_as_percent_of_their_mean_size": 29.3}}}, {"quantity": "the reaction energy, in eV", "methods_and_checks": ["Plane-wave PAW DFT on slabs in the DFT code, with no zero-point terms. A learned potential proposed the structures, r²SCAN+rVV10 converged them, and any other method is a single point on those. This sort of step missed our check against measurements. Against 10 barriers from the gas to the dissociation of H₂, CH₄ and NH₃ on elemental metals, derived from experiments, r²SCAN+rVV10 was off by 0.34 eV on average (55% of their mean size), and too low in 9. Of 24 differences over 0.3 eV between those cases, r²SCAN+rVV10 had the right sign in 24, and was off by 0.26 eV (35%) on average. Most of the references are for a rigid face, where ours relaxes. That of H₂ on Ru is on the way in from the gas, where ours is a later saddle. No precursor was checked. RPBE has no dispersion term, so can put a state that dispersion binds, as it does a large adsorbed molecule, far too high. The methods' agreement is therefore also counted without it."], "members": [{"member": "Hf", "note": "Its own record lists a doubt.", "r²SCAN+rVV10": -1.99, "rev-vdW-DF2": -1.45, "RPBE": 0.31}, {"member": "Si", "note": "Its own record lists a doubt.", "r²SCAN+rVV10": -1.83, "rev-vdW-DF2": -1.39, "RPBE": 0.14}, {"member": "Ti", "note": "Its own record lists a doubt.", "r²SCAN+rVV10": -1.87, "rev-vdW-DF2": -1.31, "RPBE": 0.47}], "agreement": {"margin": 0.03, "all methods but RPBE": {"on_each_member's_sign": {"agree": 3, "disagree": 0}, "on_each_pair's_order": {"agree": 2, "disagree": 1}}, "all methods": {"on_each_member's_sign": {"agree": 0, "disagree": 3}, "on_each_pair's_order": {"agree": 1, "disagree": 2}}, "rev-vdW-DF2 against r²SCAN+rVV10": {"on_each_member's_sign": {"agree": 3, "disagree": 0}, "on_each_pair's_order": {"agree": 2, "disagree": 1}, "mean_difference": 0.513, "mean_absolute_difference_as_percent_of_the_mean_size": 27.1, "mean_absolute_difference_in_changes_between_members_as_percent_of_their_mean_size": 75.0}, "RPBE against r²SCAN+rVV10": {"on_each_member's_sign": {"agree": 0, "disagree": 3}, "on_each_pair's_order": {"agree": 1, "disagree": 2}, "mean_difference": 2.2, "mean_absolute_difference_as_percent_of_the_mean_size": 116.2, "mean_absolute_difference_in_changes_between_members_as_percent_of_their_mean_size": 231.2}}}]}